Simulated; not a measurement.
{"formula": "MgV2O6", "space_group": "Pbcn", "property": "refractive index and optical absorption", "method": {"name": "r²SCAN by independent particles, moved to HSE06's gap, without excitons, local fields, phonons or spin–orbit coupling", "program": "dft", "known_error": "In our tests on 54 crystals with direct gaps over 1.2 eV, it missed the refractive index measured below the gap by 3% on average, while Abbe numbers were about a quarter too high, and absorption near the edge was often only half the measured."}, "notes": ["The onsets share the error of HSE06's gap. In our tests on 25 oxides of early transition metals to which it gave 2 to 4 eV, HSE06 missed the measured gap, mostly an edge of absorption, by 0.4 eV on average, and was usually too wide.", "Coordinates of k are in the reciprocal axes of the conventional cell.", "The remaining notes are on the crystal's structure and ground state.", "A real form can lie above another if it is made at high pressure or temperature. DFT can also misrank two forms, as r²SCAN puts rutile above anatase, and hcp Co above bcc.", "In our tests on thirteen oxides of pentavalent V, the gap in r²SCAN was from 13% narrower than the measured one to 30% wider, and more often wider."], "caution": "The crystal's structure or ground state is in some doubt; see the notes after the results.", "values": {"refractive_index_at_long_wavelengths": 2.43, "electronic_permittivity": 5.91, "refractive_index_at_589_nm": 2.57, "refractive_index_at_589_nm_by_polarisation": {"along a": 2.66, "along b": 2.44, "along c": 2.61}, "birefringence_at_long_wavelengths": 0.179, "birefringence_at_589_nm": 0.218, "abbe_number": 13, "onset_of_direct_absorption_at_1_per_μm_eV": 3.62, "onset_above_band_gap_eV": 0.06, "onset_of_direct_absorption_at_10_per_μm_eV": 3.77, "direct_absorption_at_589_nm_per_μm": 0, "efficiency_of_an_ideal_solar_cell_0.5_μm_thick_by_direct_absorption_percent": 0.8}, "structure": {"cell": {"a": 13.549, "b": 5.571, "c": 4.799}, "sites": [["Mg", "4c", 0, 0.1828, 0.25], ["V", "8d", 0.1624, 0.3154, 0.7452], ["O", "8d", 0.0837, 0.1219, 0.6021], ["O", "8d", 0.0987, 0.401, 0.0476], ["O", "8d", 0.2464, 0.3618, 0.4021]], "relaxed_in": "r²SCAN", "starting_structure": "a calculated one from the Materials Project"}, "ground_state": {"method": "r²SCAN", "program": "dft", "energy_above_hull_meV_per_atom": 21, "magnetic_order": "none"}, "notes_on_the_results": {"notes": ["Every transition is moved up by 1.09 eV, which makes the least direct gap 3.62 eV, as in HSE06. The band gap in HSE06 is 3.56 eV, and without phonons nothing is absorbed between the two.", "The transition across r²SCAN's least direct gap, at a point near k = (0, 0.25, 0), is weak: its Kane energy 2|p|²/m is 0.24 eV, as a mean over polarisations (0.00 along a, 0.00 along b and 0.71 along c). The first transition at that point whose mean Kane energy is 1 eV or more lies 0.89 eV higher.", "The polarisations' onsets lie close together: their spread, from where one reaches 1 per μm to where all do, is 0.07 eV.", "Up to 11 eV, the mean ε₂, smoothed, has peaks of 10 at 5.3 eV and 6.3 at 8.3 eV.", "The remaining notes are on the crystal's structure and ground state.", "The crystal lies 21 meV per atom above another structure of this formula, one built by analogy with a form of NiV₂O₆, in space group C2/c."]}, "run_times": {"this_property": ["HSE06 single point with band energies (36 atoms, 24 k-points, bands at 2 k-points): 1.8 min on 16 vCPUs (AMD EPYC).", "r²SCAN single point with independent-particle optics, 2 runs (36 atoms, 50 k-points): 34 s (1 k-point for the optics, 91 empty bands) and 10 min (128 empty bands) on 4 vCPUs (AMD EPYC).", "Together these used 70 vCPU-minutes."]}}